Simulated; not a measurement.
{"formula": "CeTc4P2", "space_group": "Cmmm", "property": "Bader charges", "method": {"name": "r²SCAN, with Bader's analysis of the density", "program": "our DFT code", "known_error": "In our tests on over 100 crystals, our DFT code's and VASP's mean charges of an element differed by 0.01 e in the median, and by about 0.3 e at most, in perchlorates, where our DFT code's match a calculation with all the electrons."}, "notes": ["Sites are numbered by element in the order of the structure's list, and are given only where an element's atoms differ by 0.05 e or more.", "A Bader charge is not an oxidation state: in a salt it's usually smaller, and in an alloy it also counts how the atoms share the space.", "Our own script averages the atoms' charges, and gives any maximum of the density on a bond between two like atoms of a non-metal or metalloid to those atoms.", "Electrons between the atoms, as in an electride, count as an atom's unless the density has a maximum there.", "The remaining notes are on the crystal's structure and ground state.", "r²SCAN leaves the 4f electron of trivalent Ce at the Fermi level, which can make an insulator a metal. A partly filled 4f shell has several states in r²SCAN, and a calculation can end in one that is up to 0.1 eV per atom above the lowest.", "r²SCAN can give a metal moments that are too large, or that the real one lacks, and can choose the wrong order."], "structure": {"cell": {"a": 4.073, "b": 13.576, "c": 4.02}, "sites": [["Ce", "2a", 0, 0, 0], ["Tc", "4i", 0, 0.3067, 0], ["Tc", "4j", 0, 0.1845, 0.5], ["P", "4j", 0, 0.41, 0.5]], "relaxed_in": "r²SCAN", "starting_structure": "a calculated one from the Alexandria database"}, "values": {"mean_charges_e": {"Ce": 1.54, "Tc": 0.05, "P": -0.88}, "charges_of_unlike_sites_e": {"Tc1": 0.09, "Tc2": 0.01}, "mean_basin_volumes_Å3": {"Ce": 18.8, "Tc": 14.8, "P": 16.5}}, "ground_state": {"method": "r²SCAN", "program": "our DFT code", "energy_above_hull_meV_per_atom": 0, "magnetic_order": "antiferromagnetic"}, "run_times": {"this_property": ["Our DFT code, r²SCAN single point with Bader charges (14 atoms, 384 k-points, spin-polarised): 5.7 min on 16 vCPUs (Intel Xeon)."]}}